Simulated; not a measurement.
{"formula": "ZnInGaO4", "crystal": "ordered InGaZnO4", "space_group": "R3m", "property": "how much a point defect lowers the lattice thermal conductivity", "of": {"defect": "Co on Ga's site", "site": "3a (0, 0, 0.4313)", "charge": 0, "unpaired_electrons": 2, "guest's_distance_from_that_site_in_r²SCAN_Å": 0.05, "masses_amu": {"Co": 58.9, "Ga": 69.7}, "1e20_per_cm3_as_percent_of_the_atoms": 0.12}, "series": ["Defects on Ga's site in ordered InGaZnO4, at a charge of 0, as scatterers of heat", "Co on Ga's site in ordered InGaZnO4, at each charge, as a scatterer of heat", "Co on Ga's site in different crystals, at a charge of 0, as a scatterer of heat"], "method": {"programs": "VASP 6.6.1 for the forces, phono3py 4.13 for three-phonon scattering and the Boltzmann equation, FourPhonon 1.3 for four-phonon scattering, and our own scripts for the sum over the three lowest branches, isotope scattering (by Tamura's formula), relaxations, force constants and T-matrix", "steps": ["The defect's spin and starting structure were taken from a separate search of ours in VASP, among several structures. By that search's energies in r²SCAN, set against HSE06's band edges, this is its stable charge for Fermi levels from 1.17 to 2.48 eV above the valence-band top, in a gap of 3.03 eV.", "It was relaxed in r²SCAN in supercells of 63 and 175 sites, and from r²SCAN's structure in HSE06 and in PBEsol in 63, each at that method's own lattice constants, with its spin held. Its distances and stretching constants are given for the large supercell in r²SCAN, and for the small one in the other two. ", "In each of those, force constants were calculated for the guest and its first neighbours, and for any far-moved or spin-bearing atoms and their neighbours, by moves of ±0.02 Å, with symmetry used for equivalent atoms. In r²SCAN's small supercell that was done for the nearest 15 atoms, out to about the second neighbours, and every method takes the outer ones' part from there. HSE06 and PBEsol take the change from the small supercell to the large one from r²SCAN. Further out, to about 9 Å, the change in the force constants comes from the defect's strain and the pure crystal's third-order constants.", "Each phonon's rate of scattering is the T-matrix's, which holds to all orders for one defect in an endless crystal (after Mingo and others, 2010). It's averaged over the defect's orientations, multiplied by the concentration, and added to the phonon's other rates. A rate that is given for a frequency is a weighted mean over the phonons within about 12% of it, each scaled to it as the fourth power (or within about 20% and as the square, for the pure crystal's). So near a sharp resonance it can be far from the rate at that very frequency. Mass and bonds interfere, so their separate parts don't add up to the whole. A resonance here is a frequency at which one scattering channel's phase shift rises through an odd multiple of π/2, where that channel scatters as strongly as it can. It may be sharp or very broad, and is counted only if the shift goes on by at least 0.1π before it falls back. The shifts are found with the crystal's spectrum smoothed over about 0.2% of its highest frequency, so a resonance that needs a sharper feature of that spectrum, such as a flat band's edge, isn't counted. In 200 tests on coarser grids of frequencies and wavevectors, 96% gave the same result within 3%. In the others the lowest resonance moved by up to 60%, or was found on only one grid.", "The pure crystal was relaxed in each method, at 0 K and with no thermal expansion. HSE06's was relaxed in r²SCAN with the hybrid's change in the forces and stress added, as found in a supercell of 63 atoms.", "Its harmonic force constants come from moving each atom by ±0.02 Å, in r²SCAN in a supercell of 224 atoms. HSE06's and PBEsol's are those, plus the method's own difference from r²SCAN in 63 atoms. Each supercell has one k-point, away from Γ, and a cutoff of 420 eV. The dipoles' long-range part has VASP's Born charges in PBEsol, and the electronic permittivity in r²SCAN from our DFT code. It's multiplied by 1.07 in HSE06 and 0.89 in PBEsol, as fitted to their distant force constants.", "Its third- and fourth-order constants were fitted to the forces in small, randomly shaken supercells, in r²SCAN and in PBEsol. HSE06 has no fit of its own. It takes r²SCAN's, with the third order multiplied by 0.97, the ratio of the two methods' cubic forces in one shaken supercell.", "The conductivity is the lattice's alone, with three-phonon, four-phonon and natural isotope scattering, and is a mean over directions unless one is named. Relaxation times were summed over a mesh of 4,761 wavevectors, except in the three lowest branches, which our own script summed over 6,000 distinct ones that crowd towards Γ. There the three- and four-phonon rates are interpolated, with the three-phonon ones near Γ calculated on meshes two and four times as fine. For longer waves than were calculated, both are taken to fall as the square of the frequency. What the full solution of the Boltzmann equation adds to the relaxation times' result was taken from a mesh of 729 wavevectors, and the tunnelling between branches was added."], "known_error": "This method missed our pass mark against measurements at 300 K. For 11 impurities that give few free carriers, r²SCAN's added thermal resistivity is typically off by a factor of 1.6, either way, where the mark was 1.5. The worst three are off by 2.5 to 3, and the conductivity itself typically by 22%. Of 21 pairs of their samples that differ clearly, 15 are in the right order. A twelfth impurity gave no result. No oxide is in that check. The change in the force constants is cut off beyond the nearest atoms, in every method alike. Against r²SCAN's own forces for a frozen sound wave, on ten dopants, that put the bonds' part of the scattering off by about 10% in the middle of the acoustic band, and by a typical factor of 1.5 (2.7 at worst) at the lowest frequencies tested, either way. Against published calculations of 12 defects, r²SCAN's added resistivity is within 40% for nine. For three shallow dopants it's about two to four times smaller than theirs, which we haven't explained."}, "results": {"r²SCAN": {"mean_conductivity_at_300_K_W_per_m_K": {"pure": 24.6, "1e17 per cm³": 24.6, "1e18 per cm³": 24.6, "1e19 per cm³": 24.6, "1e20 per cm³": 24.2, "1e21 per cm³": 21.5}, "defects_per_cm3_that_lower_it_by": {"a tenth": 7.1e+20, "half": "over 1e21"}, "with_1e20_defects_per_cm3": {"fall_at_300_K_percent": 1.8, "added_thermal_resistivity_at_300_K_m_K_per_kW": 0.76, "conductivity_at_300_K_with_part_of_the_scattering_W_per_m_K": {"the change of mass alone": 24.6, "the change of the bonds alone": 24.1}, "other_conductivities_W_per_m_K": {"across c, at 300 K": {"pure": 27.8, "with_defects": 27.2}, "along c, at 300 K": {"pure": 18.2, "with_defects": 18.1}, "at 200 K": {"pure": 43.5, "with_defects": 42.2}, "at 400 K": {"pure": 17.2, "with_defects": 17.0}, "at 600 K": {"pure": 10.6, "with_defects": 10.5}, "with boundaries that limit free paths to 20 nm, at 300 K": {"pure": 5.76, "with_defects": 5.64}, "with boundaries that limit free paths to 100 nm, at 300 K": {"pure": 10.4, "with_defects": 10.1}, "with boundaries that limit free paths to 1000 nm, at 300 K": {"pure": 17.0, "with_defects": 16.6}}, "below_which_half_of_the_heat_is_carried_by_relaxation_times_at_300_K": {"frequency_THz": {"pure": 1.7}, "free_path_nm": {"pure": 180}}, "mean_scattering_rates_of_phonons_at_300_K_per_ns": {"0.5 THz": {"by_the_defects": 0.0021, "by_their_mass_alone": 0.00014, "by_their_bonds_alone": 0.0019, "in_the_pure_crystal": 1.8}, "1 THz": {"by_the_defects": 0.028, "by_their_mass_alone": 0.0023, "by_their_bonds_alone": 0.027, "in_the_pure_crystal": 8.0}, "1.5 THz": {"by_the_defects": 0.16, "by_their_mass_alone": 0.013, "by_their_bonds_alone": 0.14, "in_the_pure_crystal": 21}, "2 THz": {"by_the_defects": 0.43, "by_their_mass_alone": 0.034, "by_their_bonds_alone": 0.43, "in_the_pure_crystal": 37}, "3 THz": {"by_the_defects": 15, "by_their_mass_alone": 0.063, "by_their_bonds_alone": 16, "in_the_pure_crystal": 130}, "4 THz": {"by_the_defects": 6.9, "by_their_mass_alone": 0.34, "by_their_bonds_alone": 7.7, "in_the_pure_crystal": 170}}}, "lowest_resonance": {"frequency_THz": 4.9}, "the_guest's_neighbours": [{"to": "1 O", "distance_Å": 1.86, "stretching_constant_eV_per_Å2": 8.9}, {"to": "3 O", "distance_Å": 1.93, "stretching_constant_eV_per_Å2": 5.8}, {"to": "1 O", "distance_Å": 1.95, "stretching_constant_eV_per_Å2": 5.8}], "Ga's_neighbours_in_the_pure_crystal": [{"to": "3 O", "distance_Å": 1.92, "stretching_constant_eV_per_Å2": 7.7}, {"to": "1 O", "distance_Å": 1.95, "stretching_constant_eV_per_Å2": 5.6}, {"to": "1 O", "distance_Å": 1.97, "stretching_constant_eV_per_Å2": 5.3}], "principal_stiffnesses_against_moving_that_atom_alone_eV_per_Å2": {"Co": [18.4, 18.4, 24.4], "Ga in the pure crystal": [17.6, 20.7, 20.7]}}, "HSE06": {"mean_conductivity_at_300_K_W_per_m_K": {"pure": 25.5, "1e17 per cm³": 25.5, "1e18 per cm³": 25.5, "1e19 per cm³": 25.4, "1e20 per cm³": 25.1, "1e21 per cm³": 22.6}, "defects_per_cm3_that_lower_it_by": {"a tenth": 8.6e+20, "half": "over 1e21"}, "with_1e20_defects_per_cm3": {"fall_at_300_K_percent": 1.6, "added_thermal_resistivity_at_300_K_m_K_per_kW": 0.62, "conductivity_at_300_K_with_part_of_the_scattering_W_per_m_K": {"the change of mass alone": 25.4, "the change of the bonds alone": 25.1}, "other_conductivities_W_per_m_K": {"across c, at 300 K": {"pure": 28.7, "with_defects": 28.2}, "along c, at 300 K": {"pure": 19.1, "with_defects": 18.9}, "at 200 K": {"pure": 44.8, "with_defects": 43.7}, "at 400 K": {"pure": 17.8, "with_defects": 17.6}, "at 600 K": {"pure": 11.0, "with_defects": 10.9}, "with boundaries that limit free paths to 20 nm, at 300 K": {"pure": 5.88, "with_defects": 5.76}, "with boundaries that limit free paths to 100 nm, at 300 K": {"pure": 10.7, "with_defects": 10.4}, "with boundaries that limit free paths to 1000 nm, at 300 K": {"pure": 17.4, "with_defects": 17.0}}, "below_which_half_of_the_heat_is_carried_by_relaxation_times_at_300_K": {"frequency_THz": {"pure": 1.7}, "free_path_nm": {"pure": 180}}, "mean_scattering_rates_of_phonons_at_300_K_per_ns": {"0.5 THz": {"by_the_defects": 0.0016, "by_their_mass_alone": 0.00013, "by_their_bonds_alone": 0.0015, "in_the_pure_crystal": 1.7}, "1 THz": {"by_the_defects": 0.021, "by_their_mass_alone": 0.0021, "by_their_bonds_alone": 0.019, "in_the_pure_crystal": 8.2}, "1.5 THz": {"by_the_defects": 0.11, "by_their_mass_alone": 0.012, "by_their_bonds_alone": 0.096, "in_the_pure_crystal": 20}, "2 THz": {"by_the_defects": 0.28, "by_their_mass_alone": 0.031, "by_their_bonds_alone": 0.27, "in_the_pure_crystal": 35}, "3 THz": {"by_the_defects": 16, "by_their_mass_alone": 0.049, "by_their_bonds_alone": 17, "in_the_pure_crystal": 120}, "4 THz": {"by_the_defects": 6.4, "by_their_mass_alone": 0.34, "by_their_bonds_alone": 7.1, "in_the_pure_crystal": 170}}}, "lowest_resonance": {"frequency_THz": 5.4}, "the_guest's_neighbours": [{"to": "1 O", "distance_Å": 1.86, "stretching_constant_eV_per_Å2": 8.5}, {"to": "3 O", "distance_Å": 1.93, "stretching_constant_eV_per_Å2": 5.5}, {"to": "1 O", "distance_Å": 1.93, "stretching_constant_eV_per_Å2": 6.2}], "Ga's_neighbours_in_the_pure_crystal": [{"to": "3 O", "distance_Å": 1.91, "stretching_constant_eV_per_Å2": 7.0}, {"to": "2 O", "distance_Å": 1.96, "stretching_constant_eV_per_Å2": 4.8}], "principal_stiffnesses_against_moving_that_atom_alone_eV_per_Å2": {"Co": [19.8, 19.8, 25.5], "Ga in the pure crystal": [17.0, 20.2, 20.2]}}, "PBEsol": {"mean_conductivity_at_300_K_W_per_m_K": {"pure": 23.3, "1e17 per cm³": 23.3, "1e18 per cm³": 23.3, "1e19 per cm³": 23.3, "1e20 per cm³": 22.9, "1e21 per cm³": 20.4}, "defects_per_cm3_that_lower_it_by": {"a tenth": 7.2e+20, "half": "over 1e21"}, "with_1e20_defects_per_cm3": {"fall_at_300_K_percent": 1.9, "added_thermal_resistivity_at_300_K_m_K_per_kW": 0.81, "conductivity_at_300_K_with_part_of_the_scattering_W_per_m_K": {"the change of mass alone": 23.3, "the change of the bonds alone": 22.9}, "other_conductivities_W_per_m_K": {"across c, at 300 K": {"pure": 26.2, "with_defects": 25.7}, "along c, at 300 K": {"pure": 17.5, "with_defects": 17.3}, "at 200 K": {"pure": 41.0, "with_defects": 39.7}, "at 400 K": {"pure": 16.3, "with_defects": 16.1}, "at 600 K": {"pure": 10.2, "with_defects": 10.1}, "with boundaries that limit free paths to 20 nm, at 300 K": {"pure": 5.48, "with_defects": 5.35}, "with boundaries that limit free paths to 100 nm, at 300 K": {"pure": 9.81, "with_defects": 9.55}, "with boundaries that limit free paths to 1000 nm, at 300 K": {"pure": 16.0, "with_defects": 15.6}}, "below_which_half_of_the_heat_is_carried_by_relaxation_times_at_300_K": {"frequency_THz": {"pure": 1.6}, "free_path_nm": {"pure": 190}}, "mean_scattering_rates_of_phonons_at_300_K_per_ns": {"0.5 THz": {"by_the_defects": 0.0023, "by_their_mass_alone": 0.00015, "by_their_bonds_alone": 0.0022, "in_the_pure_crystal": 1.9}, "1 THz": {"by_the_defects": 0.033, "by_their_mass_alone": 0.0025, "by_their_bonds_alone": 0.031, "in_the_pure_crystal": 8.4}, "1.5 THz": {"by_the_defects": 0.17, "by_their_mass_alone": 0.014, "by_their_bonds_alone": 0.16, "in_the_pure_crystal": 22}, "2 THz": {"by_the_defects": 0.45, "by_their_mass_alone": 0.036, "by_their_bonds_alone": 0.45, "in_the_pure_crystal": 40}, "3 THz": {"by_the_defects": 8.0, "by_their_mass_alone": 0.085, "by_their_bonds_alone": 8.6, "in_the_pure_crystal": 120}, "4 THz": {"by_the_defects": 8.0, "by_their_mass_alone": 0.57, "by_their_bonds_alone": 8.2, "in_the_pure_crystal": 190}}}, "lowest_resonance": {"frequency_THz": 2.5}, "the_guest's_neighbours": [{"to": "1 O", "distance_Å": 1.86, "stretching_constant_eV_per_Å2": 6.5}, {"to": "3 O", "distance_Å": 1.91, "stretching_constant_eV_per_Å2": 6.2}, {"to": "1 O", "distance_Å": 1.94, "stretching_constant_eV_per_Å2": 5.5}], "Ga's_neighbours_in_the_pure_crystal": [{"to": "3 O", "distance_Å": 1.91, "stretching_constant_eV_per_Å2": 6.9}, {"to": "1 O", "distance_Å": 1.96, "stretching_constant_eV_per_Å2": 5.1}, {"to": "1 O", "distance_Å": 1.97, "stretching_constant_eV_per_Å2": 4.8}], "principal_stiffnesses_against_moving_that_atom_alone_eV_per_Å2": {"Co": [19.4, 19.4, 19.9], "Ga in the pure crystal": [16.3, 19.0, 19.0]}}}, "agreement": "At 300 K, 1e20 of these defects per cm³ lower the mean conductivity by 1.8% in r²SCAN, 1.6% in HSE06 and 1.9% in PBEsol. So the methods roughly agree on the added resistivity, whose largest value is 1.31 times the smallest. Beside that of the Ga that it replaces, the guest's mean stiffness is 4% higher in r²SCAN, 14% higher in HSE06 and 8% higher in PBEsol. In every method the change of the bonds alone scatters more than that of mass. The lowest resonance is at 4.9 THz in r²SCAN, 5.4 THz in HSE06 and 2.5 THz in PBEsol.", "structure": {"host": {"cell_in_Å": {"r²SCAN": {"a": 3.317, "c": 25.809}, "HSE06": {"a": 3.313, "c": 25.837}, "PBEsol": {"a": 3.317, "c": 25.791}}, "sites_in_r²SCAN": [["Zn", "3a", 0.0, 0.0, -0.0004], ["In", "3a", 0.0, 0.0, 0.2153], ["Ga", "3a", 0.0, 0.0, 0.4313], ["O", "3a", 0.0, 0.0, 0.0973], ["O", "3a", 0.0, 0.0, 0.3548], ["O", "3a", 0.0, 0.0, 0.507], ["O", "3a", 0.0, 0.0, 0.9232]], "starting_structure": "a calculated one from the Materials Project"}, "the_guest's_place_in_r²SCAN_as_fractions_of_the_cell": [0.0, 0.0, 0.433], "nearby_atoms_in_r²SCAN_in_Å_from_the_guest_with_x_along_a_and_y_in_the_plane_of_a_and_b": [["Co", 0.0, 0.0, 0.0], ["O", 0.0, 0.0, 1.86], ["O", -1.67, 0.96, -0.1], ["O", 0.0, -1.93, -0.1], ["O", 1.67, 0.96, -0.1], ["O", 0.0, 0.0, -1.95], ["Zn", -1.65, 0.96, -2.55], ["Zn", 0.0, -1.91, -2.55], ["Zn", 1.65, 0.96, -2.55], ["Ga", 1.66, -2.87, -0.06], ["Ga", 1.66, 2.87, -0.06], ["Ga", -1.66, 2.87, -0.06], ["Ga", 3.32, 0.0, -0.06], ["Ga", -3.32, 0.0, -0.06], ["Ga", -1.66, -2.87, -0.06]]}, "notes": {"on all the methods": ["These values are for this defect alone, spread at random, with no clusters or precipitates. The higher concentrations may be far more than the crystal can dissolve.", "Scattering by the defect's spin, or by its hopping between equivalent distortions, is left out.", "Spin–orbit coupling is left out.", "In r²SCAN, the added resistivity at 1e20 per cm³ changes by 0.18% without the finest mesh of wavevectors, by relaxation times, and by 8.3% if the second neighbours' own force constants come from the strain alone.", "The real material's atoms are disordered, which scatters phonons strongly. This ordered model conducts much better, so a defect lowers its conductivity by a larger share.", "The pure crystal's own force constants and scattering rates were calculated once beforehand, in 1,491 core-hours, which the runs below leave out."]}, "run_times": ["r²SCAN relaxation in VASP (63 atoms): 1,439 s on 16 vCPUs (AMD EPYC).", "r²SCAN force constants in VASP, 3 runs (63 atoms): 2,595 to 3,461 s each on 16 vCPUs (AMD EPYC).", "the change in the force constants, and the supercell's stability, 4 runs: 1 to 2 s each on 4 vCPUs (AMD EPYC, Intel Xeon).", "r²SCAN relaxation in VASP (175 atoms): 4,307 s on 32 vCPUs (AMD EPYC).", "r²SCAN force constants in VASP, 4 runs (175 atoms): 6,392 to 11,342 s each on 32 vCPUs (AMD EPYC, Intel Xeon).", "the T-matrix, and the Boltzmann equation in phono3py, 3 runs: 171 to 261 s each on 16 vCPUs (Intel Xeon).", "the scattering's phase shifts, for any resonances, 3 runs: 71 to 96 s each on 16 vCPUs (AMD EPYC).", "HSE06 relaxation in VASP (63 atoms): 7,193 s on 32 vCPUs (AMD EPYC).", "HSE06 single point, with the orbitals' phases, in VASP (63 atoms): 5,580 s on 32 vCPUs (AMD EPYC).", "HSE06 force constants in VASP, 4 runs (63 atoms): 10,047 to 13,925 s each on 32 vCPUs (AMD EPYC, Intel Xeon).", "PBEsol relaxation in VASP (63 atoms): 480 s on 16 vCPUs (Intel Xeon).", "PBEsol force constants in VASP (63 atoms): 2,606 s on 16 vCPUs (AMD EPYC)."]}